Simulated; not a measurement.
{"subject": "Diffusion of one Ni adatom on Mo(110) under 3% of biaxial compression", "series": ["Adatoms on Mo(110) under 3% of biaxial compression, in which the adatom changes", "Ni adatoms on Mo(110), under strain, in which the biaxial strain changes"], "substrate": "The cell has Mo₆₄ and one adatom, in 10.56 × 10.56 Å at 109°, and is 22.2 Å high. It was cut from the bcc crystal (a = 3.143 Å in r²SCAN+rVV10), with close-packed rows along x, and its lowest 32 atoms are held. The clean slab was relaxed in each semilocal method, also from one random shake, which found nothing lower by over 0.02 eV. No other reconstruction was tried, whatever the real face does.", "method": {"r²SCAN+rVV10": "Plane-wave PAW in the DFT code, with a cutoff of 510 eV (the middle of a smooth one), 3 × 3 k-points centred on Γ, Gaussian smearing of 0.15 eV extrapolated to zero, and a dipole correction. Sites and saddles were run without spin, unless a test of each found a lower magnetic state. Each site and saddle is converged to 0.03 eV/Å on DFT's own forces, and each saddle's DFT curvature along its path is negative or nearly zero, unless a doubt says otherwise. Forces had an SCF tolerance of 1e-6 eV an atom, which is looser than the default. Each energy had the default, and the program's search for lower electronic states.", "PBEsol": "Converged in the same way at its own lattice constant (-0.4%), with a cutoff of 420 eV. Its points began at r²SCAN+rVV10's, and it had no search of its own for other sites or paths.", "RPBE": "Converged in the same way at its own lattice constant (+1.0%), with a cutoff of 420 eV. Its points began at r²SCAN+rVV10's, and it had no search of its own for other sites or paths.", "search": "The learned potential PET-OMat-S v1.0.0, corrected to this case's 11 r²SCAN+rVV10 points, proposed the structures. From 6 unlike places it found 1 site and traced 2 paths between sites, and 2 exchanges with one surface atom, of which DFT followed the lowest if it came within about 0.6 eV of the hops. Every energy here is DFT's, but which sites a saddle joins, and the stability of each point in other directions, rest on that corrected potential. An exchange that DFT didn't follow can still end far below the adatom's lowest site.", "left_out": "The energies have no zero-point or thermal part, and no spin–orbit coupling. The cell is neutral, and the surface has no defects but those named."}, "known_errors": ["No measurement on a strained, capped, alloyed or partly covered metal was compared. Against 87 measured barriers on flat faces, mostly of metals, r²SCAN+rVV10's median error is 26% (0.08 eV), more often too high than too low, which misses our mark of 20%. Between cases that share an adatom or a substrate and differ by over 0.1 eV, it has the right order in 169 of 186 pairs, with a mean error of 47% of the mean difference. The measurements have errors too, and those of different laboratories sometimes differ severalfold. On the 67 that all three have, the median errors are 25% in r²SCAN+rVV10, 26% in PBEsol and 19% in RPBE.", "Against 26 measured adsorption energies of metal atoms, nearly all on metals, r²SCAN+rVV10's median error is 26% (0.53 eV; always guessing the measured median gives 15%), and it binds too strongly in 21. That misses our mark of 10%.", "A harder search from other starts, begun on another potential, was made for 24 random cases of this sort. It changed none of 31 barriers by over 0.03 eV, and 2 more had a value in only one of the searches. Rearranged structures are only met by chance, and it met one over 0.1 eV below the usual search's lowest in 1 of those cases. In one its lowest site was 1.6 eV (20%) higher.", "In 15 random cases on flat metals, two more layers with a finer k-mesh and more vacuum changed barriers by a mean of 0.01 eV (2% of their mean size) and at most 0.03 eV, and adsorption energies by a mean of 0.04 eV (1% or less of their mean size) and at most 0.14 eV. In 1 case the larger cell gave no barrier. In one more the two cells' lowest sites were unlike structures, 2.8 eV apart.", "In 11 random cases on flat metals, a wider cell changed barriers by a mean of 0.01 eV (3% of their mean size) and at most 0.07 eV, and adsorption energies by a mean of 0.04 eV (1% of their mean size) and at most 0.11 eV. In one more the two cells' lowest sites were unlike structures, 1.1 eV apart."], "meanings": "An adsorption energy is from the clean slab and the free atom, and is negative where the atom binds. A barrier for hopping is the highest saddle on the lowest route that was found from the adatom's lowest site to a copy of it, less that site's energy. A structure counts as rearranged, and not as a site, if an atom of the slab has left its place, or if the adatom lies over 2 Å below where it would touch the slab from above (by covalent radii).", "energies_eV": {"barrier for hopping, in the easiest direction": {"r²SCAN+rVV10": 0.429, "PBEsol": 0.441, "RPBE": 0.384}, "adsorption energy": {"r²SCAN+rVV10": -4.482, "PBEsol": -5.21, "RPBE": -4.103}}, "agreement_between_methods": ["The barrier for hopping spans 0.057 eV among these 3 methods, or 14% of their mean size.", "The adsorption energy spans 1.107 eV among these 3 methods, or 24% of their mean size.", "They agree on the sign of each energy that more than one of them gives."], "rates_per_second": {"about": "At 25, 100, 250 and 400 °C, for crossing one copy of that saddle from the site that its barrier counts from, by transition-state theory with no tunnelling or recrossing. Every method takes r²SCAN+rVV10's prefactors, which treat the adatom alone, on a held slab, as a quantum harmonic oscillator. The prefactors haven't been checked against measurements, and an error of 0.1 eV in a barrier changes a rate 49-fold at 25 °C and 5.6-fold at 400 °C.", "hopping, in the easiest direction": {"prefactor": "1.7e12, 1.7e12, 1.7e12, 1.7e12 (from vibrations of 1.7, 3.8 and 6.8 THz at the site, and 3.6 and 7.0 THz across the saddle)", "r²SCAN+rVV10": "9.7e4, 2.8e6, 1.3e8, 1.1e9", "PBEsol": "6.1e4, 1.9e6, 9.8e7, 8.6e8", "RPBE": "5.6e5, 1.1e7, 3.5e8, 2.3e9", "fastest_over_slowest": "9.2, 5.9, 3.5, 2.7"}}, "routes_in_r²SCAN+rVV10": {"barrier for hopping, in the easiest direction": "Routes of this height span the whole plane. On the corrected potential one of them has 1 move, of 2.6 Å, and advances by (2.6, 0.0) Å."}, "sites_and_saddles_in_r²SCAN+rVV10": {"lowest site": {"place": "a long bridge (the lattice's own site)", "nearest_neighbours_A": "2 Mo at 2.38, 2 Mo at 2.76", "height_over_the_clean_slab's_outermost_atom_A": 1.8, "most_displaced_atom_of_the_slab": "Mo, by 0.05 Å", "adatom's_Bader_charge_e": -0.37, "adatom's_Hirshfeld_moment_muB": 0.0, "change_in_the_work_function_eV": -0.23, "atoms_around_the_adatom_A": "Ni 0.00 0.00 0.00; Mo 0.91 1.29 -1.79; Mo -0.91 -1.29 -1.79; Mo -1.74 1.23 -1.75; Mo 1.74 -1.23 -1.75; Mo 0.00 0.00 -3.99; Mo 0.00 3.74 -1.79; Mo -3.52 -1.25 -1.79; Mo 3.52 1.25 -1.79; Mo 0.00 -3.74 -1.79"}, "saddle of the hop": {"energy_over_the_lowest_site_eV": 0.429, "place": "a short bridge", "nearest_neighbours_A": "2 Mo at 2.33", "height_over_the_clean_slab's_outermost_atom_A": 1.86, "most_displaced_atom_of_the_slab": "Mo, by 0.07 Å", "adatom's_Bader_charge_e": -0.32, "adatom's_Hirshfeld_moment_muB": 0.0, "change_in_the_work_function_eV": -0.22, "adatom's_rough_share_of_the_motion_along_the_path": 0.98, "atoms_around_the_adatom_A": "Ni 0.00 0.00 0.00; Mo 0.46 -1.31 -1.88; Mo -0.46 1.31 -1.88; Mo -2.18 -1.23 -1.81; Mo 2.18 1.23 -1.81; Mo -3.08 1.25 -1.83; Mo 3.08 -1.25 -1.83"}}, "clean_surface": {"work_function_eV": {"r²SCAN+rVV10": 4.89, "PBEsol": 4.84, "RPBE": 4.56}, "top_layer's_d_band_centre_from_the_Fermi_level_eV": {"r²SCAN+rVV10": {"Mo": -0.26}}}, "free_atom": {"moment_muB": {"r²SCAN+rVV10": 2.0, "PBEsol": 2.0, "RPBE": 2.0}}, "run_times": ["r²SCAN+rVV10 relaxation of a bulk metal in the DFT code (1 atoms): 9 s on 8 vCPUs (AMD EPYC).", "r²SCAN+rVV10 relaxation of a clean slab (64 atoms): 352 s on 16 vCPUs (AMD EPYC).", "search for sites and paths on the learned potential PET-OMat-S v1.0.0 (65 atoms): 155 s on 8 vCPUs (AMD EPYC).", "r²SCAN+rVV10 single points that steer the search in the DFT code, 3 runs (65 atoms): 13 to 19 s each on one H100.", "search for sites and paths on the learned potential PET-OMat-S v1.0.0, corrected to the DFT points so far, 2 runs (65 atoms): 90 to 232 s each on 8 vCPUs (AMD EPYC, Intel Xeon).", "r²SCAN+rVV10 points that settle a minimum, and its search for lower states, in the DFT code (65 atoms): 50 s on one H100.", "r²SCAN+rVV10 points that settle a saddle, and its search for lower states, in the DFT code (65 atoms): 45 s on one H100.", "r²SCAN+rVV10 single point of a clean slab, with the search for lower states, in the DFT code (64 atoms): 581 s on 16 vCPUs (AMD EPYC).", "r²SCAN+rVV10 states of a free atom in the DFT code (1 atoms): 150 s on 8 vCPUs (AMD EPYC).", "r²SCAN+rVV10 single points for the adatom's vibrations in the DFT code, 2 runs (65 atoms): 22 s each on one H100.", "PBEsol relaxation of a bulk metal in the DFT code (1 atoms): 7 s on 8 vCPUs (AMD EPYC).", "PBEsol relaxation of a clean slab, 2 runs (64 atoms): 20 to 343 s each on 16 vCPUs (AMD EPYC).", "PBEsol single point of a clean slab, with the search for lower states, in the DFT code (64 atoms): 270 s on 16 vCPUs (AMD EPYC).", "PBEsol states of a free atom in the DFT code (1 atoms): 58 s on 8 vCPUs (AMD EPYC).", "PBEsol points that settle a minimum, and its search for lower states, in the DFT code (65 atoms): 24 s on one H100.", "PBEsol points that settle a saddle, and its search for lower states, in the DFT code (65 atoms): 27 s on one H100.", "RPBE relaxation of a bulk metal in the DFT code (1 atoms): 7 s on 8 vCPUs (AMD EPYC).", "RPBE relaxation of a clean slab, 2 runs (64 atoms): 24 to 250 s each on 16 vCPUs (AMD EPYC).", "RPBE single point of a clean slab, with the search for lower states, in the DFT code (64 atoms): 292 s on 16 vCPUs (AMD EPYC).", "RPBE states of a free atom in the DFT code (1 atoms): 18 s on 8 vCPUs (AMD EPYC).", "RPBE points that settle a minimum, and its search for lower states, in the DFT code (65 atoms): 29 s on one H100.", "RPBE points that settle a saddle, and its search for lower states, in the DFT code (65 atoms): 28 s on one H100."]}